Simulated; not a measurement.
{"material": "amorphous Ta₀.₆Sc₀.₄O₂.₁ on monolayer MoS₂", "family": "amorphous insulators on monolayer channels", "design": {"channel": "MoS2", "host": "Ta", "guest": "Sc", "share": 0.4, "nitrogen": 0}, "what": "one cell of amorphous Ta₀.₆Sc₀.₄O₂.₁", "formula": "Sc13Ta19O67", "method": "Quenched from the melt with the learned potential PET-MAD, which also gave the vibrations, and relaxed with its cell in r²SCAN (our DFT code). The gap with vibrations is from one snapshot, so its difference from the gap at rest is noisy. A gap is at Γ. It passes over one filled level for every 20 anions, and up to as many empty ones that are spread over fewer than ten atoms. The optical permittivity is from r²SCAN in VASP.", "check_against_measurements": {"summary": "This method failed its check, against 20 barriers for holes by photoemission on MoS₂ and WS₂ of one or more layers. A change of insulator was 1.31 eV off (root mean square), where 0.5 was allowed and predicting no change gives 1.28. The values were 1.0 eV off, and the worst, one each of TiO₂ and ZnO, 2.5 eV. Three changes of channel on silica were 0.95 eV off, against 0.57. Six conduction edges by internal photoemission were from 0.4 eV too low to 1.4 eV too high. These figures are from before hydrogen was tethered to the anions in the melt. The channel's gap, which the barrier for electrons subtracts, is unchecked, as are the density, the permittivity and the bonds.", "properties": {}}, "caveats": ["By our own rule, a cell is partly crystallised if its cations' strongest Bragg peak is over half a perfect crystal's. Glassy ones have 0.15 to 0.4 of it, and some lie between.", "The hybrid's gaps of these glasses can miss those of real films by about 2 eV either way. Silica's is 9.9 eV against a measured 8.9 (Afanas'ev and Stesmans, 2000)."], "quench_ps": 14.4, "partly_crystallised": false, "density_g_cm3": 5.947, "optical_permittivity_zz": 3.936, "gap_ev": {"r2scan": 3.983, "hse06": 5.08, "dielectric_dependent_pbe0": 5.891, "dielectric_dependent_pbe0_with_vibrations": 5.934}, "cations": {"Sc": {"anions_around": 5.923, "median_bond_angstrom": 2.099}, "Ta": {"anions_around": 5.474, "median_bond_angstrom": 1.956}}, "largest_force_left_ev_angstrom": 0.048, "structure_from_learned_potential": {"lattice_angstrom": [[11.315, 0.0, 0.0], [0.0, 11.315, 0.0], [0.0, 0.0, 11.315]], "sites_fractional": [["Sc", 0.6823, 0.7411, 0.7914], ["O", 0.0226, 0.0437, 0.3678], ["O", 0.5508, 0.1444, 0.7015], ["O", 0.2744, 0.3052, 0.0186], ["Sc", 0.2964, 0.991, 0.0915], ["Ta", 0.226, 0.9762, 0.5558], ["Ta", 0.6371, 0.1172, 0.3682], ["Ta", 0.1604, 0.4407, 0.4951], ["O", 0.5531, 0.6174, 0.2045], ["O", 0.5391, 0.2905, 0.074], ["O", 0.7808, 0.2449, 0.068], ["Ta", 0.4832, 0.7289, 0.093], ["O", 0.7104, 0.0286, 0.9469], ["O", 0.3301, 0.1396, 0.2041], ["O", 0.9531, 0.1125, 0.0018], ["Ta", 0.9017, 0.1321, 0.4482], ["Ta", 0.9457, 0.5166, 0.9702], ["O", 0.4392, 0.8878, 0.112], ["Sc", 0.5848, 0.9868, 0.0664], ["O", 0.789, 0.4847, 0.9979], ["O", 0.9636, 0.6143, 0.8186], ["O", 0.2804, 0.7109, 0.8133], ["O", 0.218, 0.8637, 0.4379], ["O", 0.5739, 0.0057, 0.464], ["O", 0.7335, 0.1907, 0.4989], ["Sc", 0.1735, 0.1376, 0.3054], ["O", 0.1065, 0.2456, 0.8245], ["O", 0.7313, 0.5705, 0.7489], ["Ta", 0.4575, 0.2511, 0.2068], ["Sc", 0.9542, 0.8352, 0.5908], ["Sc", 0.0551, 0.9516, 0.0195], ["O", 0.531, 0.7313, 0.9218], ["O", 0.8361, 0.3647, 0.6397], ["O", 0.2066, 0.5255, 0.205], ["Sc", 0.8976, 0.1703, 0.1806], ["Sc", 0.6433, 0.3863, 0.9712], ["O", 0.7962, 0.7994, 0.6654], ["Ta", 0.8025, 0.1584, 0.9252], ["O", 0.186, 0.0753, 0.9817], ["O", 0.5177, 0.6524, 0.6967], ["Sc", 0.0827, 0.871, 0.3207], ["O", 0.7882, 0.0795, 0.299], ["O", 0.5184, 0.487, 0.8992], ["O", 0.8788, 0.1567, 0.7694], ["O", 0.6438, 0.8171, 0.1201], ["Ta", 0.4834, 0.0136, 0.7659], ["Ta", 0.4654, 0.5263, 0.5961], ["O", 0.6518, 0.7827, 0.4397], ["O", 0.3466, 0.708, 0.2116], ["O", 0.9217, 0.2566, 0.3333], ["O", 0.7944, 0.6972, 0.259], ["O", 0.033, 0.3916, 0.0417], ["Ta", 0.1996, 0.6755, 0.1118], ["O", 0.5055, 0.5887, 0.4335], ["O", 0.7769, 0.7769, 0.9332], ["Ta", 0.1131, 0.7204, 0.8213], ["Sc", 0.3666, 0.5517, 0.3018], ["O", 0.3439, 0.9756, 0.6818], ["O", 0.0844, 0.2224, 0.1688], ["O", 0.0778, 0.9693, 0.6164], ["O", 0.5918, 0.8972, 0.7241], ["O", 0.5426, 0.2551, 0.3558], ["O", 0.5648, 0.4018, 0.6097], ["O", 0.9066, 0.5976, 0.5545], ["O", 0.4619, 0.0259, 0.9294], ["O", 0.0824, 0.5583, 0.4221], ["Ta", 0.9121, 0.6148, 0.3776], ["O", 0.1232, 0.6093, 0.9702], ["Sc", 0.6915, 0.903, 0.5628], ["Sc", 0.6755, 0.272, 0.6581], ["O", 0.7525, 0.5448, 0.4121], ["Ta", 0.8144, 0.775, 0.0921], ["O", 0.8444, 0.9829, 0.5238], ["Ta", 0.9855, 0.275, 0.7163], ["O", 0.5682, 0.0894, 0.2077], ["O", 0.9257, 0.6546, 0.0659], ["O", 0.395, 0.3946, 0.249], ["Ta", 0.6466, 0.6513, 0.3491], ["O", 0.0463, 0.86, 0.8707], ["O", 0.3565, 0.5025, 0.7203], ["Ta", 0.4207, 0.6083, 0.8469], ["O", 0.0849, 0.7319, 0.6625], ["O", 0.1565, 0.9842, 0.1997], ["O", 0.6978, 0.2747, 0.8448], ["O", 0.941, 0.5044, 0.2599], ["O", 0.0881, 0.7299, 0.2185], ["O", 0.2094, 0.8325, 0.0395], ["O", 0.9103, 0.9039, 0.1215], ["Sc", 0.0775, 0.4038, 0.2268], ["O", 0.3638, 0.6261, 0.0143], ["O", 0.157, 0.325, 0.3794], ["Ta", 0.1378, 0.2385, 0.9957], ["O", 0.9997, 0.1992, 0.5661], ["O", 0.935, 0.4044, 0.8264], ["O", 0.3177, 0.4974, 0.4894], ["O", 0.2463, 0.1109, 0.4695], ["O", 0.0798, 0.4123, 0.6355], ["Ta", 0.8726, 0.522, 0.6959], ["O", 0.9582, 0.7773, 0.417]]}, "structure_after_r2scan": {"lattice_angstrom": [[11.406, -0.335, -0.011], [-0.335, 11.615, -0.275], [-0.011, -0.275, 10.753]], "sites_fractional": [["Sc", 0.6801, 0.7544, 0.7888], ["O", 0.0276, 0.0581, 0.358], ["O", 0.5613, 0.1341, 0.6837], ["O", 0.2826, 0.3139, 0.0112], ["Sc", 0.2949, 0.9726, 0.0626], ["Ta", 0.2229, 0.9829, 0.5547], ["Ta", 0.6467, 0.109, 0.3454], ["Ta", 0.1641, 0.4456, 0.504], ["O", 0.553, 0.6049, 0.2069], ["O", 0.5342, 0.2925, 0.0693], ["O", 0.7655, 0.258, 0.0552], ["Ta", 0.4807, 0.7289, 0.1143], ["O", 0.6591, 0.0475, 0.9], ["O", 0.3341, 0.1198, 0.1867], ["O", 0.915, 0.1079, 0.9903], ["Ta", 0.9052, 0.1405, 0.4347], ["Ta", 0.9421, 0.5122, 0.0045], ["O", 0.4334, 0.8826, 0.1225], ["Sc", 0.5814, 0.9599, 0.0453], ["O", 0.7833, 0.4927, 0.026], ["O", 0.982, 0.6078, 0.8347], ["O", 0.2791, 0.6836, 0.828], ["O", 0.2, 0.8804, 0.4212], ["O", 0.5962, 0.9876, 0.4334], ["O", 0.7409, 0.1974, 0.48], ["Sc", 0.1847, 0.1328, 0.299], ["O", 0.0939, 0.2535, 0.8218], ["O", 0.7464, 0.5944, 0.7576], ["Ta", 0.4575, 0.2374, 0.2024], ["Sc", 0.9715, 0.8221, 0.615], ["Sc", 0.0309, 0.9816, 0.0225], ["O", 0.5227, 0.7344, 0.9346], ["O", 0.8367, 0.3823, 0.6349], ["O", 0.2149, 0.5152, 0.2236], ["Sc", 0.8955, 0.2077, 0.158], ["Sc", 0.6406, 0.3941, 0.9749], ["O", 0.8042, 0.8207, 0.6742], ["Ta", 0.7734, 0.1665, 0.9055], ["O", 0.1787, 0.0803, 0.9693], ["O", 0.521, 0.6414, 0.7036], ["Sc", 0.0565, 0.8845, 0.3045], ["O", 0.8013, 0.0976, 0.2708], ["O", 0.5245, 0.4942, 0.9112], ["O", 0.8562, 0.1742, 0.7499], ["O", 0.6381, 0.8124, 0.1474], ["Ta", 0.4953, 0.0084, 0.7582], ["Ta", 0.4691, 0.5124, 0.6008], ["O", 0.6612, 0.7593, 0.4501], ["O", 0.3525, 0.7034, 0.242], ["O", 0.935, 0.2823, 0.3241], ["O", 0.801, 0.6942, 0.2519], ["O", 0.0183, 0.3665, 0.0537], ["Ta", 0.2035, 0.6633, 0.1441], ["O", 0.5285, 0.5547, 0.4333], ["O", 0.7493, 0.834, 0.9465], ["Ta", 0.1203, 0.7216, 0.8635], ["Sc", 0.3846, 0.5322, 0.297], ["O", 0.3547, 0.9723, 0.6685], ["O", 0.0939, 0.2142, 0.1668], ["O", 0.0777, 0.9724, 0.6263], ["O", 0.5871, 0.8875, 0.706], ["O", 0.5446, 0.2331, 0.3549], ["O", 0.5634, 0.3933, 0.6137], ["O", 0.9248, 0.6201, 0.5642], ["O", 0.4381, 0.0014, 0.9258], ["O", 0.0637, 0.5255, 0.4106], ["Ta", 0.9331, 0.6241, 0.3607], ["O", 0.1171, 0.591, 0.004], ["Sc", 0.7049, 0.9047, 0.5521], ["Sc", 0.6764, 0.274, 0.6424], ["O", 0.7833, 0.5398, 0.3976], ["Ta", 0.811, 0.7862, 0.0978], ["O", 0.8452, 0.0025, 0.5055], ["Ta", 0.9759, 0.2939, 0.7173], ["O", 0.5778, 0.084, 0.1774], ["O", 0.9105, 0.6806, 0.0373], ["O", 0.3875, 0.3662, 0.2644], ["Ta", 0.6618, 0.6315, 0.3498], ["O", 0.0419, 0.8587, 0.8983], ["O", 0.3577, 0.4838, 0.7275], ["Ta", 0.4176, 0.5982, 0.8603], ["O", 0.1033, 0.7453, 0.6947], ["O", 0.1503, 0.9763, 0.1774], ["O", 0.6863, 0.2878, 0.834], ["O", 0.9541, 0.5231, 0.2056], ["O", 0.0804, 0.713, 0.2473], ["O", 0.2164, 0.7961, 0.0355], ["O", 0.9197, 0.9019, 0.1551], ["Sc", 0.0681, 0.3955, 0.2434], ["O", 0.3642, 0.6102, 0.0361], ["O", 0.1667, 0.3216, 0.3958], ["Ta", 0.1463, 0.241, 0.9928], ["O", 0.0004, 0.2159, 0.5612], ["O", 0.9228, 0.4113, 0.8441], ["O", 0.3194, 0.5139, 0.489], ["O", 0.2482, 0.1171, 0.4746], ["O", 0.0791, 0.4284, 0.6502], ["Ta", 0.8809, 0.5359, 0.7018], ["O", 0.953, 0.7827, 0.4229]]}, "run_times": ["r²SCAN and HSE06 on the channel in our DFT code, 2 runs (3 to 12 atoms): 8 to 30 s each on 16 vCPUs (AMD EPYC, Intel Xeon).", "melt, quench and vibrations of the glass with PET-MAD, 6 runs (99 atoms): 2,067 to 2,148 s each on 4 vCPUs (AMD EPYC).", "r²SCAN relaxation of the glass in our DFT code, 6 runs (99 atoms): 135 to 538 s each on 16 vCPUs (AMD EPYC, Intel Xeon).", "levels of the glass in our DFT code, once with HSE06 and twice with dielectric-dependent PBE0, 6 runs (99 atoms): 218 to 419 s each on 16 vCPUs (AMD EPYC).", "melt and quench of the film with PET-MAD, 16 runs (124 atoms): 1,950 to 2,430 s each on 4 vCPUs (AMD EPYC).", "relaxation of the sheet on the film with PET-MAD and D3, 16 runs (160 atoms): 234 to 647 s each on 4 vCPUs (AMD EPYC, Intel Xeon).", "r²SCAN+rVV10 relaxation of the stack in our DFT code, 16 runs (160 atoms): 65 to 120 s each on 16 vCPUs (AMD EPYC, Intel Xeon)."]}